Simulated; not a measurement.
{"formula": "C4H4Br2CuN8O6", "space_group": "P2_1/c", "property": "effective masses", "method": {"name": "r²SCAN+rVV10 without spin–orbit coupling or phonons, as the bare bands' conductivity masses, averaged over each edge's carriers at 300 K", "program": "The DFT code and BoltzTraP2 26.3.1"}, "notes": ["A carrier's mass is the harmonic mean over directions.", "The distance to the next band is the least at one k-point, among the states within 0.1 eV of the edge.", "A density-of-states mass is that of one band with both spins which would hold as many carriers.", "The moments are held in their order, which a real crystal may have lost at 300 K. Another order, even of nearly the same energy, can halve or double a heavy mass.", "Values are capped at 50 mₑ. A heavier mass is only rough, and the interpolation's noise can make it far too light.", "Coordinates of k are in the reciprocal axes of the conventional cell.", "The remaining notes are on the crystal's structure and ground state.", "Without a U, the gap in r²SCAN+rVV10 of a compound with moments on an open d shell can be several times too narrow.", "r²SCAN+rVV10 can choose the wrong magnetic order, or give one to a crystal that really has none."], "caution": "Some of these results are doubtful; see the notes after them.", "values": {"electron_mass_mₑ": 38, "electron_masses_by_direction_mₑ": {"at 14° from [10−1]": 28, "at 13° from [101]": 43, "along b": "over 50"}, "electron_density_of_states_mass_mₑ": 12, "effective_density_of_conduction_states_at_300_K_per_cm3": 1.1e+21, "conduction_bottom_at": "zone-boundary point k = (0.5, 0, 0)", "distance_to_the_next_conduction_band_of_its_spin_eV": 0.0, "distance_to_the_conduction_bottom_of_the_other_spin_eV": 0.09, "hole_mass_mₑ": 12, "hole_masses_by_direction_mₑ": {"at 2° from c": 5.8, "along b": 17, "at 2° from the normal to the bc plane": "over 50"}, "hole_density_of_states_mass_mₑ": 5.8, "effective_density_of_valence_states_at_300_K_per_cm3": 3.5e+20, "valence_top_at": "Γ", "distance_to_the_next_valence_band_of_its_spin_eV": 0.0, "distance_to_the_valence_top_of_the_other_spin_eV": 0.3}, "structure": {"cell": {"a": 9.355, "b": 6.646, "c": 9.238, "beta": 94.25}, "sites": [["Cu", "2a", 0, 0, 0], ["C", "4e", 0.228, 0.2041, 0.4596], ["C", "4e", 0.4032, 0.1839, 0.1096], ["O", "4e", 0.0254, 0.5304, 0.288], ["O", "4e", 0.1169, 0.6947, 0.0597], ["O", "4e", 0.3049, 0.5455, 0.2583], ["N", "4e", 0.1834, 0.1405, 0.0293], ["N", "4e", 0.293, 0.0686, 0.1234], ["N", "4e", 0.3674, 0.1718, 0.5062], ["N", "4e", 0.4413, 0.0073, 0.4641], ["H", "4e", 0.1674, 0.1163, 0.3783], ["H", "4e", 0.5082, 0.1688, 0.1662], ["Br", "4e", 0.1595, 0.6836, 0.2365]], "relaxed_in": "r²SCAN+rVV10", "starting_structure": "a measured one from the Crystallography Open Database"}, "ground_state": {"method": "r²SCAN+rVV10", "program": "dft", "energy_above_hull_meV_per_atom": 840, "magnetic_order": "ferromagnetic", "kind_of_order_is_decided_in_this_method": false}, "notes_on_the_results": {"notes": ["Electrons, whose edge lies at the zone-boundary point k = (0.5, 0, 0): 27.8 mₑ at 14° from [10−1], 43.3 at 13° from [101] and 53 along b, with a harmonic mean of 38.5. Their density-of-states mass, that of one band with both spins which would hold as many carriers as all their valleys do, is 12.2 mₑ. At the edge's own wavevector, the next band of its spin lies 0.05 eV higher. Among the states within 0.1 eV of the edge, that vertical distance falls to zero. The other spin's edge lies about 0.09 eV higher.", "Holes, whose edge lies at Γ: 5.76 mₑ at 2° from c, 16.8 along b and 87 at 2° from the normal to the bc plane, with a harmonic mean of 12.3. Their density-of-states mass, that of one band with both spins which would hold as many carriers as all their valleys do, is 5.79 mₑ. At the edge's own wavevector, the next band of its spin lies 0.15 eV lower. Among the states within 0.1 eV of the edge, that vertical distance falls to zero. The other spin's edge lies about 0.30 eV lower.", "HSE06 puts the valence top near k = (0, 0.33, 0), so the holes' masses may differ from these.", "The gap of these bands, 1.56 eV, is well under HSE06's, 3.66, but HSE06 can overstate the gaps of such compounds, so either may be the nearer.", "The remaining notes are on the crystal's structure and ground state.", "The magnetic order is undecided, since the lowest states are too close to rank with confidence."], "on_the_method": {"known_error": "We have no test on magnets or on bands as narrow as its electrons' and holes', whose masses depend strongly on the functional, and whose real carriers often hop as small polarons."}}, "run_times": {"this_property": ["r²SCAN+rVV10 single point with band energies, 4 runs (50 atoms, 64 k-points, spin-polarised): from 65 s (bands at 39 k-points) to 3.4 min (bands at 320 k-points) on 16 vCPUs (AMD EPYC), summing to 8.5 min.", "BoltzTraP2, band interpolation and Boltzmann transport (50 atoms, 10 bands, 180 irreducible k-points): 3 s on 4 vCPUs (AMD EPYC).", "Together these used 2.3 vCPU-hours."]}}